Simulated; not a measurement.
{"material": "amorphous SiO₂/largely crystalline HfO₂ with an oxide layer of 75% Al and 25% W", "family": "dipole layers between amorphous silica and largely crystalline hafnia", "design": {"dopant": "W", "codopant": "Al", "share": 75}, "added_cations_1e14_per_cm2": {"Al": 5.44, "W": 1.81}, "method": "Learned potentials made this structure. NEP89 quenched the two films, and PET-MAD relaxed them, and then, with every mass set to 25 u, melted the middle of the stack at 5000 K, held it at 3200 K for 4.5 ps, cooled it to 1400 K in 9 ps and then to 100 K, and relaxed it. r²SCAN at 500 eV (PAW, Γ point, dipole correction) then relaxed it for up to 12 steps, towards 0.12 eV/Å. Atoms tagged 0 stayed where the potentials put them, and those tagged 2 moved as one body. The undoped stacks' and crystalline oxides' values were calculated beforehand in the DFT code, with the same PAW files. A threshold shift is the vacuum step of a blank, which is the same stack with a layer of HfO₂, less this stack's.", "check_against_measurements": "This method missed its check: for six elements, differences between mean shifts were 0.32 V off, where 0.25 was allowed and predicting no change gives 0.44. That supports a large change's direction, and not its size. The other quantities are unchecked. Measured with Al alone, in other stacks: +40 mV for each 10¹⁴/cm² (Suarez-Segovia et al., IEEE Electron Device Letters), and +0.12 V for 0.56 nm of its oxide (Zheng et al., IEEE Transactions on Electron Devices, 2022). No measured shift was compared for W.", "limits": "There is no silicon channel, gate metal or fixed charge, and the layer was put at the interface by hand. The potentials have no explicit long-range electrostatics. PET-MAD's energies favour large dipoles more than r²SCAN's do, so it probably exaggerates differences between layers. The slab's free faces can set its gap. The melt's height is fixed by an assumed volume for each oxide, which the added thickness mostly repeats.", "note": "This is one small glass. Its step scatters from glass to glass by 0.6 to 1.2 V, depending on the layer, so only the mean of many is a prediction. A state's shares are as the DFT code divides it among the atoms, and another division would give other shares.", "zero_of_the_shifts": "The blank only adds HfO₂ to HfO₂, which should shift nothing, yet its vacuum step lies 0.26 ± 0.05 V from that of the stack with no layer, for an unknown cause. So the zero of these shifts is unsure by about that much, and those from the blank were mostly more negative than the measured ones.", "threshold_shift_of_all_cells_V": {"mean": 0.065, "standard_error": 0.077, "cells": 125, "mean_from_the_stack_with_no_layer": 0.329}, "r2SCAN": {"vacuum_step_hafnia_less_silica_eV": -1.379, "slab_gap_eV": 2.997, "highest_filled_state_shares": {"Si": 0.0, "O": 0.94, "Hf": 0.04, "W": 0.0, "Al": 0.01}, "lowest_empty_state_shares": {"Si": 0.01, "O": 0.41, "Hf": 0.01, "W": 0.55, "Al": 0.01}, "threshold_shift_V": -0.101, "largest_force_left_eV_per_angstrom": 1.39, "dopants": {"Al": {"effective_coordination_number": 4.1, "oxygen_bond_angstrom": 1.79, "share_of_its_oxygens_on_Si": 0.48, "share_of_its_oxygens_on_Hf": 0.43}, "W": {"effective_coordination_number": 4.04, "oxygen_bond_angstrom": 1.814, "share_of_its_oxygens_on_Si": 0.22, "share_of_its_oxygens_on_Hf": 0.44}}, "Si_O_Si_bridges": 41, "oxygens_on_one_Si": 14, "O_O_bonds": 0}, "structure_from_the_learned_potentials": {"cell_angstrom": [10.5, 10.5, 29.0], "elements": "Si O Si O O O O O O Si O O Si O O O Si O O O Si O O O Si O O O O O Si O Si Si Si Si Si Si O O O O O Si Si O O O Si O O Si O Si Si O O Si O Si O O O O Si O O O O O Si O O Hf O O O O O O O O Hf Hf O Hf O O Hf O O O O O O O O O Hf Hf Hf Hf Hf Hf Hf O Hf O O O O O Hf Hf Hf Hf O O O Hf O O O Hf O O O Hf O O O O O Hf Hf O O O O Hf O Hf O O O O W O Al O Al O O O O Al Al O Al O Al O O O O O W", "tags": "00101001100001000111111100000101000011100011011011010110011001000110111021122122111211212121211222121211122111121121221122221122221212211212122111111111111111111111111", "positions_angstrom": [[4.132, 8.754, 5.898], [2.688, 8.373, 5.196], [3.579, 0.423, 12.413], [7.721, 10.191, 6.259], [8.824, 8.138, 12.223], [3.812, 10.216, 6.505], [1.936, 1.716, 6.016], [1.32, 2.507, 10.455], [7.364, 1.505, 14.185], [5.612, 3.394, 6.609], [0.353, 2.418, 8.106], [10.269, 0.332, 6.612], [8.254, 7.881, 8.433], [9.22, 2.706, 10.262], [8.756, 3.938, 7.868], [3.432, 5.638, 8.316], [9.342, 2.672, 8.699], [3.217, 1.027, 10.969], [0.652, 6.867, 12.372], [6.019, 3.514, 11.104], [4.174, 8.011, 11.321], [5.611, 5.56, 9.63], [7.048, 5.783, 11.794], [3.481, 7.865, 9.853], [0.407, 1.832, 6.567], [3.043, 1.366, 8.285], [9.001, 9.326, 8.416], [4.945, 4.82, 6.186], [0.233, 7.231, 5.517], [9.264, 6.374, 14.242], [9.237, 6.753, 5.956], [3.813, 6.904, 12.362], [8.638, 3.799, 6.241], [2.546, 6.866, 8.941], [3.883, 5.871, 6.761], [1.753, 7.31, 6.043], [9.874, 7.429, 13.192], [6.406, 4.424, 12.423], [4.798, 1.25, 13.082], [9.83, 2.774, 5.74], [2.514, 5.866, 5.866], [5.71, 3.415, 8.214], [10.393, 4.625, 11.304], [1.121, 5.659, 11.397], [7.04, 8.724, 6.04], [3.75, 3.38, 9.86], [2.332, 4.811, 11.99], [8.46, 1.379, 8.221], [5.257, 3.935, 9.691], [10.03, 2.332, 12.639], [4.424, 7.41, 6.786], [6.217, 0.551, 13.598], [5.634, 8.903, 5.235], [6.586, 6.524, 10.463], [10.473, 3.007, 11.264], [9.16, 6.843, 7.579], [8.917, 5.226, 5.528], [2.774, 2.077, 9.82], [7.902, 7.133, 9.786], [3.354, 1.25, 6.717], [6.888, 8.104, 7.561], [0.16, 8.729, 13.995], [7.098, 3.296, 5.944], [4.581, 2.198, 6.205], [8.854, 0.055, 7.371], [1.412, 6.273, 9.912], [7.667, 3.976, 13.357], [1.863, 7.658, 7.663], [6.832, 10.232, 12.357], [4.002, 9.419, 12.034], [5.9, 8.485, 15.054], [8.114, 7.74, 5.293], [9.272, 1.532, 23.75], [6.847, 5.024, 18.195], [6.958, 5.223, 15.926], [6.463, 1.53, 23.8], [9.273, 5.034, 23.748], [8.136, 8.592, 20.167], [1.533, 3.281, 21.989], [4.029, 8.531, 23.751], [2.872, 8.564, 20.105], [2.883, 5.022, 20.158], [9.266, 6.735, 19.697], [0.068, 10.279, 23.377], [8.231, 10.305, 18.128], [4.413, 3.288, 19.692], [4.024, 1.537, 23.746], [0.098, 5.381, 19.2], [7.901, 1.532, 22.277], [5.717, 10.424, 18.109], [4.064, 6.78, 21.791], [3.038, 10.301, 18.13], [9.279, 8.533, 23.751], [5.074, 6.02, 17.638], [6.87, 8.39, 16.344], [4.02, 5.035, 23.752], [6.462, 5.03, 23.801], [4.058, 3.288, 21.791], [4.937, 5.642, 15.664], [5.318, 6.781, 23.377], [6.928, 8.694, 18.222], [2.652, 5.032, 22.275], [9.586, 3.405, 19.599], [1.76, 8.699, 18.34], [4.108, 6.637, 19.51], [6.784, 3.282, 21.988], [0.07, 6.781, 23.373], [1.329, 9.399, 16.345], [8.416, 1.594, 20.026], [1.085, 4.268, 16.805], [8.153, 4.947, 20.128], [9.31, 3.28, 21.794], [1.758, 1.641, 18.36], [6.891, 1.436, 18.566], [7.9, 5.032, 22.277], [4.297, 10.263, 19.65], [9.312, 10.28, 21.793], [1.214, 5.032, 23.798], [6.607, 7.781, 13.8], [9.469, 10.152, 19.67], [1.213, 1.53, 23.804], [6.47, 8.533, 23.803], [6.787, 10.28, 21.985], [5.313, 3.282, 23.375], [3.08, 3.463, 18.19], [5.322, 8.319, 19.437], [6.788, 6.783, 21.99], [5.32, 10.28, 23.375], [1.537, 10.282, 21.989], [4.063, 10.278, 21.794], [5.985, 3.147, 18.153], [9.313, 6.783, 21.791], [7.851, 6.812, 18.288], [2.656, 8.533, 22.277], [2.649, 1.532, 22.278], [3.045, 1.521, 20.099], [5.469, 5.062, 19.845], [1.539, 6.783, 21.983], [2.43, 6.72, 18.266], [0.064, 3.28, 23.377], [8.622, 3.907, 17.83], [7.905, 8.532, 22.278], [1.22, 8.53, 23.8], [0.815, 0.024, 19.206], [10.388, 8.273, 18.99], [2.322, 0.199, 13.524], [2.597, 3.468, 15.7], [10.222, 2.022, 17.828], [3.446, 5.402, 13.137], [2.254, 3.03, 14.091], [8.759, 2.469, 13.822], [3.009, 5.406, 14.878], [1.019, 3.182, 19.533], [5.645, 10.06, 14.772], [2.118, 1.766, 16.338], [7.167, 8.563, 12.38], [8.275, 5.042, 14.74], [5.863, 7.918, 11.025], [9.981, 3.383, 16.74], [5.574, 1.49, 20.051], [1.742, 4.771, 18.694], [10.274, 0.822, 14.893], [5.141, 4.773, 13.392], [4.599, 7.584, 15.374], [9.271, 3.575, 15.169], [4.378, 3.588, 15.902], [1.006, 10.133, 14.736]]}, "structure_after_r2SCAN": {"cell_angstrom": [10.5, 10.5, 29.0], "elements": "Si O Si O O O O O O Si O O Si O O O Si O O O Si O O O Si O O O O O Si O Si Si Si Si Si Si O O O O O Si Si O O O Si O O Si O Si Si O O Si O Si O O O O Si O O O O O Si O O Hf O O O O O O O O Hf Hf O Hf O O Hf O O O O O O O O O Hf Hf Hf Hf Hf Hf Hf O Hf O O O O O Hf Hf Hf Hf O O O Hf O O O Hf O O O Hf O O O O O Hf Hf O O O O Hf O Hf O O O O W O Al O Al O O O O Al Al O Al O Al O O O O O W", "tags": "00101001100001000111111100000101000011100011011011010110011001000110111021122122111211212121211222121211122111121121221122221122221212211212122111111111111111111111111", "positions_angstrom": [[4.132, 8.754, 5.898], [2.688, 8.373, 5.196], [3.838, 0.384, 12.353], [7.721, 10.191, 6.259], [9.064, 8.053, 12.27], [3.812, 10.216, 6.505], [1.936, 1.716, 6.016], [1.401, 2.392, 10.404], [7.614, 1.25, 14.196], [5.612, 3.394, 6.609], [0.353, 2.418, 8.106], [10.269, 0.332, 6.612], [8.254, 7.881, 8.433], [9.308, 2.826, 10.261], [8.756, 3.938, 7.868], [3.432, 5.638, 8.316], [9.342, 2.672, 8.699], [3.441, 1.119, 10.994], [0.932, 6.862, 12.384], [6.147, 3.385, 11.016], [4.294, 7.951, 11.345], [5.643, 5.507, 9.658], [7.366, 5.601, 11.615], [3.521, 7.761, 9.917], [0.407, 1.832, 6.567], [3.043, 1.366, 8.285], [9.001, 9.326, 8.416], [4.945, 4.82, 6.186], [0.233, 7.231, 5.517], [9.646, 6.258, 14.211], [9.237, 6.753, 5.956], [3.916, 7.042, 12.563], [8.638, 3.799, 6.241], [2.546, 6.866, 8.941], [3.883, 5.871, 6.761], [1.753, 7.31, 6.043], [10.168, 7.418, 13.218], [6.681, 4.29, 12.277], [5.057, 1.068, 13.16], [9.83, 2.774, 5.74], [2.514, 5.866, 5.866], [5.71, 3.415, 8.214], [10.682, 4.476, 11.553], [1.333, 5.605, 11.427], [7.04, 8.724, 6.04], [3.78, 3.397, 9.834], [2.67, 4.883, 11.902], [8.46, 1.379, 8.221], [5.298, 3.89, 9.689], [10.162, 1.991, 12.492], [4.424, 7.41, 6.786], [6.443, 0.297, 13.632], [5.634, 8.903, 5.235], [6.696, 6.42, 10.43], [10.606, 2.889, 11.25], [9.16, 6.843, 7.579], [8.917, 5.226, 5.528], [2.873, 2.058, 9.812], [7.966, 7.151, 9.796], [3.354, 1.25, 6.717], [6.888, 8.104, 7.561], [0.36, 8.814, 14.03], [7.098, 3.296, 5.944], [4.581, 2.198, 6.205], [8.854, 0.055, 7.371], [1.423, 6.202, 9.903], [7.938, 3.772, 13.18], [1.863, 7.658, 7.663], [7.028, 10.031, 12.348], [4.272, 9.452, 11.808], [6.248, 8.167, 15.019], [8.114, 7.74, 5.293], [10.338, 1.078, 23.403], [7.685, 4.537, 17.877], [7.52, 4.858, 15.731], [7.529, 1.076, 23.454], [10.339, 4.58, 23.401], [9.148, 8.155, 19.804], [2.599, 2.827, 21.642], [5.094, 8.076, 23.404], [3.885, 8.115, 19.762], [3.888, 4.538, 19.85], [10.198, 6.288, 19.303], [1.133, 9.825, 23.03], [9.204, 9.884, 17.753], [5.316, 2.852, 19.316], [5.089, 1.083, 23.399], [0.98, 4.874, 18.743], [8.966, 1.078, 21.931], [6.724, 10.042, 17.812], [5.13, 6.326, 21.445], [4.016, 9.856, 17.77], [10.345, 8.079, 23.404], [5.843, 5.498, 17.457], [7.518, 8.034, 16.022], [5.086, 4.58, 23.405], [7.528, 4.576, 23.455], [5.124, 2.834, 21.445], [5.46, 5.251, 15.504], [6.383, 6.327, 23.03], [7.888, 8.29, 17.872], [3.718, 4.578, 21.929], [10.536, 2.915, 19.246], [2.735, 8.246, 18.039], [5.073, 6.222, 19.229], [7.849, 2.827, 21.641], [1.136, 6.327, 23.026], [1.965, 9.137, 16.154], [9.359, 1.114, 19.749], [1.6, 3.489, 16.232], [9.139, 4.478, 19.745], [10.375, 2.826, 21.447], [2.682, 1.18, 18.046], [7.876, 1.115, 18.232], [8.966, 4.578, 21.93], [5.308, 9.855, 19.28], [10.378, 9.826, 21.446], [2.279, 4.578, 23.452], [6.713, 7.473, 13.645], [10.454, 9.739, 19.286], [2.279, 1.076, 23.458], [7.535, 8.079, 23.456], [7.852, 9.826, 21.638], [6.378, 2.828, 23.028], [3.849, 3.06, 17.787], [6.313, 7.896, 19.095], [7.854, 6.328, 21.644], [6.386, 9.826, 23.029], [2.602, 9.828, 21.642], [5.129, 9.824, 21.447], [6.711, 2.709, 17.783], [10.379, 6.329, 21.444], [8.745, 6.339, 17.923], [3.721, 8.078, 21.93], [3.715, 1.078, 21.931], [4.032, 1.097, 19.723], [6.453, 4.594, 19.576], [2.605, 6.329, 21.636], [3.307, 6.224, 18.049], [1.129, 2.826, 23.03], [9.261, 2.969, 17.524], [8.97, 8.078, 21.932], [2.285, 8.076, 23.453], [1.861, -0.484, 18.976], [11.347, 7.812, 18.602], [2.57, 0.0, 13.413], [3.176, 2.98, 15.287], [11.128, 1.442, 17.723], [3.738, 5.418, 13.117], [2.804, 2.644, 13.659], [8.887, 2.254, 13.633], [3.446, 5.064, 14.832], [1.97, 2.729, 19.275], [5.926, 9.744, 14.777], [2.872, 1.194, 15.923], [7.373, 8.367, 12.341], [8.814, 4.777, 14.556], [5.966, 7.748, 11.061], [10.608, 2.421, 16.238], [6.558, 1.122, 19.722], [2.68, 4.341, 18.512], [10.807, 0.918, 15.239], [5.463, 4.78, 13.226], [5.037, 7.246, 15.561], [9.66, 3.241, 14.907], [4.973, 3.212, 15.476], [1.411, 10.104, 14.778]]}, "run_times": ["melt and quench of 2 cells with the learned potential PET-MAD, 64 runs (167 atoms): 2,477 to 5,431 s each on 4 vCPUs (AMD EPYC, Intel Xeon).", "r²SCAN relaxation, 128 runs (167 atoms): 90 to 1,024 s each on 16 vCPUs (AMD EPYC, Intel Xeon).", "HSE06 single point, 4 runs (167 atoms): 403 to 511 s each on 16 vCPUs (AMD EPYC)."]}